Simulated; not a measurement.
{"formula": "Y2NiB4O10", "space_group": "P2_1/c", "property": "band gap and magnetic moments under pressure", "method": {"name": "r²SCAN+U (U = 2.4 eV on Ni), from cells of slightly less and more volume with the shape and atoms relaxed, at 0 K", "program": "dft", "known_error": "In our tests of r²SCAN on nine mostly stiff crystals without moments, the gap's dE/d ln V was on average 1.0 eV from the measured one and its dE/dP 7 meV per GPa, though a soft crystal's error per GPa can be many times that, and those tests say nothing of a magnet's slopes."}, "notes": ["The remaining notes are on the crystal's structure and ground state.", "In our tests on oxides of divalent Mn or Ni, the gap in r²SCAN with a U was mostly too narrow, by up to 1.8 eV.", "r²SCAN+U can choose the wrong magnetic order, or give one to a crystal that really has none."], "caution": "The crystal's structure or ground state is in some doubt; see the notes after the results.", "structure": {"cell": {"a": 4.516, "b": 7.241, "c": 9.372, "beta": 91.37}, "sites": [["Y", "4e", 0.0041, 0.1011, 0.6653], ["Ni", "2a", 0, 0, 0], ["B", "4e", 0.4639, 0.0966, 0.1601], ["B", "4e", 0.4716, 0.7363, 0.0856], ["O", "4e", 0.2236, 0.5964, 0.3344], ["O", "4e", 0.2509, 0.6095, 0.0401], ["O", "4e", 0.3222, 0.5913, 0.6423], ["O", "4e", 0.3285, 0.1714, 0.2939], ["O", "4e", 0.3326, 0.2061, 0.0362]], "relaxed_in": "r²SCAN+U (U = 2.4 eV on Ni)", "starting_structure": "a guess, made by putting other elements into another crystal's structure, and relaxing or resizing it with learned potentials"}, "values": {"gap_slope_with_pressure_meV_per_GPa": 10.3, "gap_slope_with_log_volume_eV": -2.13, "least_direct_gap_slope_with_log_volume_eV": -2.12, "log_moment_slope_with_log_volume": -0.02, "hydrostatic_bulk_modulus_GPa": 208}, "ground_state": {"method": "r²SCAN+U", "program": "dft", "energy_above_hull_meV_per_atom": 0, "band_gap_eV": 3.93, "magnetic_order": "ferromagnetic", "kind_of_order_is_decided_in_this_method": false}, "notes_on_the_results": {"notes": ["With 2% less and more volume (steps of 0.02 in ln V), and the shape and atoms relaxed, in the same magnetic order, the pressure changes by +4.34 and −3.97 GPa, which is a bulk modulus of 208 GPa. Each 1% of volume changes a by 0.34%, b by 0.38% and c by 0.27%, and the angles too.", "The r²SCAN+U gap changes by +41 meV when squeezed and by −44 meV when stretched, so dE/d ln V is −2.13 eV and dE/dP is 10.3 meV per GPa.", "The least direct gap changes by +42 meV when squeezed and by −43 meV when stretched, so its dE/d ln V is −2.12 eV and its dE/dP is 10.2 meV per GPa.", "The integral of the spin density's size, which is 0.12 μB per atom, changes by +0.04% when squeezed and by −0.04% when stretched, so d ln m/d ln V is −0.02. The net moment doesn't change.", "The remaining notes are on the crystal's structure and ground state.", "The magnetic order is undecided, since the lowest states are too close to rank with confidence.", "The gap depends on the order: in r²SCAN+U and on the same k-points, another state, with opposed spins and no net moment, has a gap that is 0.09 eV wider."]}, "run_times": {"this_property": ["r²SCAN+U relaxation in a fixed cell, 7 runs (34 atoms, 120 k-points, spin-polarised): from 28 s (1 step) to 3.3 min (5 steps) on 16 vCPUs, summing to 12 min.", "r²SCAN+U single point with band energies, 3 runs (34 atoms, 120 k-points, bands at 48 k-points, spin-polarised): 27 to 72 s each on 16 vCPUs, summing to 2.4 min.", "Together these used 3.8 vCPU-hours."]}}